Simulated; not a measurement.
{"formula": "CaMn2O4", "space_group": "Pbcm", "property": "sound speeds, the Debye temperature, and rough estimates of the thermal conductivity", "method": {"name": "Christoffel's equation for sound, starting from the crystal as relaxed in rev-vdW-DF2", "program": "VASP 6.6.1", "run_in": "rev-vdW-DF2", "by_quantity": ["Debye temperature, longitudinal speed of sound, transverse speed of sound: rev-vdW-DF2, from the elastic constants"], "in_general": "The elastic constants, from strained cells in the ground state's own method, give the speeds and the Debye temperature. Cahill's model gives the conductivity of a glass, and Slack's formula a rough one for the crystal, with no scattering calculated and the anharmonicity guessed from Poisson's ratio. In our test on 51 measured crystals, with r²SCAN's elastic constants, Slack's was typically off by a factor of 2.6, either way. The ground state's own program gives the stresses. Our own scripts fit the elastic constants to them, and apply the published formulas."}, "values": {"longitudinal_sound_speed_of_a_polycrystal_in_km/s": 6.63, "shear_sound_speed_of_a_polycrystal_in_km/s": 3.87, "Debye_mean_of_the_sound_speeds_in_km/s": 4.26, "highest_sound_speed_in_any_direction_in_km/s": 7.97, "lowest_sound_speed_in_any_direction_in_km/s": 3.52, "acoustic_impedance_of_a_polycrystal_in_MRayl": 31.1, "Debye_temperature_from_the_elastic_constants_in_K": 573, "least_lattice_thermal_conductivity_at_300_K_by_Cahill's_model_in_W/(m_K)": 1.32, "lattice_thermal_conductivity_at_300_K_by_Slack's_formula_in_W/(m_K)": 6.9}, "structure": {"cell": {"a": 3.174, "b": 9.898, "c": 9.663}, "sites": [["Ca", "4d", 0.1784, 0.1464, 0.25], ["Mn", "8e", 0.3047, 0.6145, 0.5679], ["O", "4c", 0.0899, 0.25, 0], ["O", "4d", 0.3101, 0.8168, 0.25], ["O", "8e", 0.3066, 0.5278, 0.1079]], "relaxed_in": "rev-vdW-DF2", "starting_structure": "a measured one from the Crystallography Open Database"}, "notes_on_the_results": {"notes": ["Sound, from the elastic constants by VASP's rev-vdW-DF2: in a polycrystal 6.63 km/s lengthwise and 3.87 in shear, from a bulk modulus of 113 GPa, a shear modulus of 70.0 GPa and a density of 4.68 g/cm³. Its acoustic impedance is 31.1 MRayl.", "The three waves' speeds in km/s are 5.93, 3.72 and 3.65 along a; 6.20, 4.27 and 3.72 along b; 7.97, 4.27 and 3.65 along c. Over all directions they range from 3.52 to 7.97.", "Debye temperature: 573 K, from a mean speed of 4.26 km/s, which is over the single crystal's directions and weights the slowest waves most.", "Cahill's model gives 1.32 W/(m K) at 300 K for the conductivity that its lattice would have as a glass, which is roughly the least that it could have.", "Slack's formula gives 6.9 W/(m K) at 300 K, for 28 atoms in the primitive cell and a Grüneisen parameter of 1.47, which is only guessed from Poisson's ratio, 0.24. No scattering of phonons was calculated."]}, "run_times": {"this_calculation": ["The learned potential PET-OMat, finite-difference Hessian to precondition DFT's relaxation, 7 runs (56 atoms): 17 to 22 s each on 4 vCPUs (AMD EPYC), summing to 2.4 min.", "VASP, rev-vdW-DF2 relaxation in a fixed cell for the elastic constants, 7 runs (56 atoms, 45 k-points, spin-polarised): from 44 min (3 steps) to 2.9 h (8 steps) on 32 vCPUs, summing to 12 h.", "Together these used 375 vCPU-hours."]}}